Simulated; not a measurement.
{"formula": "RbNb4Br11", "space_group": "Pmma", "property": "spin–orbit splittings at the band edges", "method": {"name": "r²SCAN with spin–orbit coupling", "program": "dft", "known_error": "In our tests on 11 semiconductors with no atom heavier than tellurium, r²SCAN's split-off energies were typically 5% under the measured ones (in Carrier and Wei, arXiv:cond-mat/0403409), while its gaps are usually too narrow, and its spin splittings have had only one test against measurement (Sakano et al., arXiv:1205.3005)."}, "notes": ["The bands, and so the gap, were made self-consistent with spin–orbit coupling, with no atom moved.", "The crystal has an inversion, which with time reversal keeps every level twofold, so no band's spins are split.", "Coordinates of k are in the reciprocal axes of the conventional cell."], "caution": "The crystal's structure or ground state is in some doubt; see the notes after the results.", "values": {"r²SCAN_gap_without_the_coupling_eV": 0.49, "r²SCAN_gap_with_the_coupling_eV": 0.49, "valence_top_at": "Γ", "conduction_bottom_at": "zone-boundary point k = (0, 0, 0.5)", "valence_spin_splitting_meV": 0, "valence_spin_splitting_coefficient_α_eV_Å": 0, "conduction_spin_splitting_meV": 0, "conduction_spin_splitting_coefficient_α_eV_Å": 0}, "structure": {"cell": {"a": 16.929, "b": 7.262, "c": 6.933}, "sites": [["Rb", "2e", 0.25, 0, 0.499], ["Nb", "4g", 0, 0.2925, 0], ["Nb", "4j", 0.1392, 0.5, 0.1193], ["Br", "2f", 0.25, 0.5, 0.4174], ["Br", "4i", 0.0848, 0, 0.8563], ["Br", "4j", 0.0862, 0.5, 0.7732], ["Br", "4k", 0.25, 0.2616, 0.9802], ["Br", "8l", 0.0796, 0.2431, 0.3237]], "relaxed_in": "r²SCAN+rVV10", "starting_structure": "a calculated one from the Materials Project"}, "ground_state": {"method": "r²SCAN+rVV10", "program": "dft", "energy_above_hull_meV_per_atom": 3, "magnetic_order": "none"}, "notes_on_the_results": {"notes": ["Without the coupling, neither edge is a threefold level that lies clear of the other bands, so no split-off energy is given.", "The remaining notes are on the crystal's structure and ground state.", "In r²SCAN+rVV10, a gap as narrow as this crystal's is often half the real one, or less."]}, "run_times": {"this_property": ["r²SCAN single point (32 atoms, 12 k-points): 19 s on 4 vCPUs (AMD EPYC).", "r²SCAN single point (32 atoms, 60 k-points): 17 s on 16 vCPUs (AMD EPYC).", "r²SCAN single point with band energies, 2 runs (32 atoms, 36 k-points): 20 s (bands at 22 k-points) and 28 s (bands at 39 k-points) on 16 vCPUs (AMD EPYC).", "r²SCAN+SOC single point with band energies (32 atoms, 18 k-points, with a search for the band edges over many further k-points): 45 s on 16 vCPUs (AMD EPYC).", "Together these used 31 vCPU-minutes."]}}